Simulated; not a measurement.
{"material": "β-Ga₂O₃/β-Al₀.₇₅In₀.₅Ga₀.₇₅O₃ on β-Al₀.₇₅In₀.₅Ga₀.₇₅O₃(−201)", "family": "junctions of β-Ga₂O₃'s alloys", "design": {"substrate": "beta-Al0.75In0.5Ga0.75O3", "face": "-201", "first": "beta-Ga2O3", "second": "beta-Al0.75In0.5Ga0.75O3"}, "junction": "β-Ga₂O₃/β-Al₀.₇₅In₀.₅Ga₀.₇₅O₃ on β-Al₀.₇₅In₀.₅Ga₀.₇₅O₃(−201)", "structure": "β-gallia", "substrate": "β-Al₀.₇₅In₀.₅Ga₀.₇₅O₃", "face": "(−201)", "method": {"program": "dft", "version": "0.2.0 for most permittivities and relaxations of superlattices", "settings": "PAW at 520 eV. Each layer is relaxed in r²SCAN as a strained bulk crystal. Its band edges are those of a dielectric-dependent hybrid, which is PBE0 with its share of exact exchange set once to the inverse of the layer's electronic permittivity in r²SCAN. r²SCAN adds the shifts from a finer k-mesh and from spin–orbit coupling. The potentials at the atoms of an r²SCAN superlattice line up the two layers, whose middles are held while the interfaces relax, and the barriers are the mean of its two interfaces'."}, "check_against_measurements": {"summary": "The barrier for electrons was compared with 10 measured junctions of β-(Al,Ga)₂O₃ on β-Ga₂O₃ (Bhuiyan et al., 2020, 2021 and 2023; Wakabayashi et al., 2018), each a valence offset from photoemission plus measured gaps, with up to 52% Al, which was rounded to eighths. Its mean error was 0.07 eV in a value and 0.12 eV in a change between two junctions, but nine of the ten come from one laboratory and are uncertain by 0.15 to 0.2 eV, and four are on (100), which isn't offered here since its calculated value depends by up to 0.2 eV on where the alloy's cell is cut. The barrier for holes, on which the type of alignment rests, failed its check, and the face's effect, alloys with In or more Al, other substrates and the gaps are unchecked.", "properties": {"barrier for electrons": {"bar": "met", "least_change_taken_as_resolved": "0.2 eV"}}, "failed": {"barrier for holes": "an error in a change of 0.133 eV, against a bar of 0.06 and 0.125 for predicting no change"}}, "warnings": "An alloy is one small ordered cell, the interfaces are undoped, and the atoms don't vibrate. Whether a layer could be grown, or would relax its strain, separate or take another structure, is untested.", "definitions": "The barrier for electrons is the second layer's conduction edge less the first's, and that for holes is the first's valence edge less the second's. Of the four methods, the last is the result, and the only one that the check against measurements speaks of. The substrate only sets the lattice in the plane. Strain is positive under tension, against a lattice that in an alloy is interpolated linearly between calculated ones.", "barriers_from_the_first_layer_into_the_second_eV": {"r²SCAN": {"electrons": 0.374, "holes": -0.335}, "HSE06": {"electrons": 0.301, "holes": -0.335}, "dielectric-dependent hybrid": {"electrons": 0.372, "holes": -0.196}, "that hybrid with spin–orbit coupling": {"electrons": 0.372, "holes": -0.195}}, "calculated_alignment": "staggered (type II)", "layers": [{"material": "β-Ga₂O₃", "is_an_ordered_model_of_an_alloy": false, "strains_along_the_cell_vectors_in_the_plane_percent": [2.12, 1.48], "principal_strains_in_the_plane_percent": [1.48, 2.12], "strain_along_the_growth_percent": -1.42, "mean_bonds_A": {"Ga–O": 2.015, "Ga–O in tetrahedra": 1.853}, "electronic_permittivity_r2scan": 3.82, "share_of_exact_exchange": 0.262, "orbitals_of_the_edges_r2scan": {"valence": {"O 2p": 0.985, "Ga 3d": 0.011}, "conduction": {"O 2s": 0.313, "O 2p": 0.01, "Ga 4s": 0.669, "Ga 4p": 0.008}}, "gap_eV": {"r²SCAN": 2.796, "HSE06": 3.938, "dielectric-dependent hybrid": 4.779, "that hybrid with spin–orbit coupling": 4.779}, "structure_before_relaxing_A": {"symbols": ["O", "O", "O", "O", "O", "O", "O", "O", "O", "O", "O", "O", "Ga", "Ga", "Ga", "Ga", "Ga", "Ga", "Ga", "Ga"], "cell": [[15.048914, 0.0, 0.0], [0.0, 3.084, 0.0], [3.390159, 0.0, 4.640793]], "positions": [[3.339127, 0.0, 1.007052], [10.863584, 1.542, 1.007052], [13.311678, 0.0, 1.020974], [5.787221, 1.542, 1.020974], [8.362653, 0.0, 1.22981], [15.88711, 1.542, 1.22981], [10.076419, 0.0, 3.410983], [2.551962, 1.542, 3.410983], [5.127395, 0.0, 3.619819], [12.651852, 1.542, 3.619819], [15.099946, 0.0, 3.633741], [7.575489, 1.542, 3.633741], [5.136972, 0.0, 0.027845], [12.661429, 1.542, 0.027845], [13.302101, 0.0, 4.612948], [5.777644, 1.542, 4.612948], [14.999723, 0.0, 1.786705], [7.475266, 1.542, 1.786705], [3.43935, 0.0, 2.854088], [10.963807, 1.542, 2.854088]]}, "structure_after_relaxing_A": {"symbols": ["O", "O", "O", "O", "O", "O", "O", "O", "O", "O", "O", "O", "Ga", "Ga", "Ga", "Ga", "Ga", "Ga", "Ga", "Ga"], "cell": [[15.048914, 0.0, 0.0], [0.0, 3.084, 0.0], [3.479057, 0.0, 4.624187]], "positions": [[3.377523, 0.0, 1.007873], [10.90198, 1.542, 1.007873], [13.361267, -0.0, 0.995706], [5.83681, 1.542, 0.995706], [8.389129, 0.0, 1.212849], [15.913586, 1.542, 1.212849], [10.138842, 0.0, 3.411338], [2.614385, 1.542, 3.411338], [5.166704, 0.0, 3.628481], [12.691161, 1.542, 3.628481], [15.150447, -0.0, 3.616314], [7.62599, 1.542, 3.616314], [5.136654, 0.0, 0.018001], [12.661111, 1.542, 0.018001], [13.391317, 0.0, 4.606186], [5.86686, 1.542, 4.606186], [15.044232, 0.0, 1.747367], [7.519775, 1.542, 1.747367], [3.483739, 0.0, 2.87682], [11.008196, 1.542, 2.87682]]}}, {"material": "β-Al₀.₇₅In₀.₅Ga₀.₇₅O₃", "is_an_ordered_model_of_an_alloy": true, "strains_along_the_cell_vectors_in_the_plane_percent": [0.0, 0.0], "principal_strains_in_the_plane_percent": [0.0, 0.0], "strain_along_the_growth_percent": 0.19, "mean_bonds_A": {"In–O": 2.14, "Al–O": 1.976, "Al–O in tetrahedra": 1.802, "Ga–O in tetrahedra": 1.841}, "electronic_permittivity_r2scan": 3.53, "share_of_exact_exchange": 0.283, "orbitals_of_the_edges_r2scan": {"valence": {"O 2p": 0.97, "Al 3p": 0.011, "Ga 4p": 0.005}, "conduction": {"O 2s": 0.272, "O 2p": 0.106, "In 5s": 0.235, "In 5p": 0.016, "Al 3s": 0.092, "Al 3p": 0.006, "Ga 4s": 0.267, "Ga 4p": 0.006}}, "gap_eV": {"r²SCAN": 2.835, "HSE06": 3.904, "dielectric-dependent hybrid": 4.955, "that hybrid with spin–orbit coupling": 4.957}, "structure_before_relaxing_A": {"symbols": ["O", "O", "O", "O", "O", "O", "O", "O", "O", "O", "O", "O", "In", "Al", "In", "Al", "Al", "Ga", "Ga", "Ga"], "cell": [[15.048914, 0.0, 0.0], [0.0, 3.084, 0.0], [3.455896, 0.0, 4.711415]], "positions": [[3.353391, 0.0, 1.022377], [10.877848, 1.542, 1.022377], [13.32614, 0.0, 1.036511], [5.801683, 1.542, 1.036511], [8.380074, 0.0, 1.248525], [15.904531, 1.542, 1.248525], [10.124736, 0.0, 3.46289], [2.600279, 1.542, 3.46289], [5.178669, 0.0, 3.674904], [12.703126, 1.542, 3.674904], [15.151418, 0.0, 3.689038], [7.626961, 1.542, 3.689038], [5.137366, 0.0, 0.028268], [12.661823, 1.542, 0.028268], [13.367444, 0.0, 4.683147], [5.842987, 1.542, 4.683147], [15.025032, 0.0, 1.813895], [7.500575, 1.542, 1.813895], [3.479778, 0.0, 2.89752], [11.004235, 1.542, 2.89752]]}, "structure_after_relaxing_A": {"symbols": ["O", "O", "O", "O", "O", "O", "O", "O", "O", "O", "O", "O", "In", "Al", "In", "Al", "Al", "Ga", "Ga", "Ga"], "cell": [[15.048914, 0.0, 0.0], [0.0, 3.084, 0.0], [3.494839, 0.0, 4.720564]], "positions": [[3.14277, 0.0, 1.072826], [11.17286, 1.542, 1.003584], [13.524986, -0.0, 0.927576], [5.766944, 1.542, 1.174625], [8.30814, 0.0, 1.329552], [15.851182, 1.542, 1.266978], [10.226531, -0.0, 3.366419], [2.638506, 1.542, 3.485523], [5.074484, 0.0, 3.829403], [12.75805, 1.542, 3.551724], [15.380001, -0.0, 3.596582], [7.385471, 1.542, 3.708648], [5.039123, 0.0, -0.014775], [12.844232, 1.542, -0.005639], [13.514876, -0.0, 4.710899], [5.701887, 1.542, 4.771973], [15.109181, -0.0, 1.789042], [7.434282, 1.542, 1.858262], [3.459353, 0.0, 2.928656], [11.104676, 1.542, 2.853784]]}}], "superlattice": {"thicknesses_A": {"β-Al₀.₇₅In₀.₅Ga₀.₇₅O₃": 14.2, "β-Ga₂O₃": 13.9}, "atoms_held": [1, 4, 7, 10, 13, 16, 19, 22, 25, 28, 31, 34, 37, 40, 43, 46, 49, 52, 55, 58, 61, 64, 67, 70, 73, 76, 79, 82, 85, 88, 91, 94, 97, 100, 103, 106, 109, 112, 115, 118], "structure_before_relaxing_A": {"symbols": ["O", "O", "O", "O", "O", "O", "O", "O", "O", "O", "O", "O", "O", "O", "O", "O", "O", "O", "O", "O", "O", "O", "O", "O", "O", "O", "O", "O", "O", "O", "O", "O", "O", "O", "O", "O", "In", "In", "In", "Al", "Al", "Al", "In", "In", "In", "Al", "Al", "Al", "Al", "Al", "Al", "Ga", "Ga", "Ga", "Ga", "Ga", "Ga", "Ga", "Ga", "Ga", "O", "O", "O", "O", "O", "O", "O", "O", "O", "O", "O", "O", "O", "O", "O", "O", "O", "O", "O", "O", "O", "O", "O", "O", "O", "O", "O", "O", "O", "O", "O", "O", "O", "O", "O", "O", "Ga", "Ga", "Ga", "Ga", "Ga", "Ga", "Ga", "Ga", "Ga", "Ga", "Ga", "Ga", "Ga", "Ga", "Ga", "Ga", "Ga", "Ga", "Ga", "Ga", "Ga", "Ga", "Ga", "Ga"], "cell": [[15.048914, 0.0, 0.0], [0.0, 3.084, 0.0], [5.872774, 0.0, 28.034253]], "positions": [[3.14277, 0.0, 1.072826], [6.637609, 0.0, 5.79339], [10.132448, 0.0, 10.513954], [11.17286, 1.542, 1.003584], [14.667699, 1.542, 5.724148], [3.113624, 1.542, 10.444712], [13.524986, 0.0, 0.927576], [1.970911, 0.0, 5.64814], [5.46575, 0.0, 10.368704], [5.766944, 1.542, 1.174625], [9.261783, 1.542, 5.895189], [12.756622, 1.542, 10.615753], [8.30814, 0.0, 1.329552], [11.802979, 0.0, 6.050116], [15.297818, 0.0, 10.77068], [0.802268, 1.542, 1.266978], [4.297107, 1.542, 5.987542], [7.791946, 1.542, 10.708106], [10.226531, 0.0, 3.366419], [13.72137, 0.0, 8.086983], [17.216209, 0.0, 12.807547], [2.638506, 1.542, 3.485523], [6.133345, 1.542, 8.206087], [9.628184, 1.542, 12.926651], [5.074484, 0.0, 3.829403], [8.569323, 0.0, 8.549967], [12.064162, 0.0, 13.270531], [12.75805, 1.542, 3.551724], [16.252889, 1.542, 8.272288], [4.698814, 1.542, 12.992852], [15.380001, 0.0, 3.596582], [3.825926, 0.0, 8.317146], [7.320765, 0.0, 13.03771], [7.385471, 1.542, 3.708648], [10.88031, 1.542, 8.429212], [14.375149, 1.542, 13.149776], [10.911897, 0.0, 28.019478], [8.533962, 0.0, 4.705789], [12.028801, 0.0, 9.426353], [18.717006, 1.542, 28.028614], [1.290157, 1.542, 4.714925], [4.784996, 1.542, 9.435489], [13.514876, 0.0, 4.710899], [17.009715, 0.0, 9.431463], [5.45564, 0.0, 14.152027], [5.701887, 1.542, 4.771973], [9.196726, 1.542, 9.492537], [12.691565, 1.542, 14.213101], [15.109181, 0.0, 1.789042], [3.555106, 0.0, 6.509606], [7.049945, 0.0, 11.23017], [7.434282, 1.542, 1.858262], [10.929121, 1.542, 6.578826], [14.42396, 1.542, 11.29939], [3.459353, 0.0, 2.928656], [6.954192, 0.0, 7.64922], [10.449031, 0.0, 12.369784], [11.104676, 1.542, 2.853784], [14.599515, 1.542, 7.574348], [3.04544, 1.542, 12.294912], [13.86204, 0.0, 15.169565], [17.341097, 0.0, 19.793752], [5.77124, 0.0, 24.417939], [6.337583, 1.542, 15.169565], [9.81664, 1.542, 19.793752], [13.295697, 1.542, 24.417939], [8.79687, 0.0, 15.157398], [12.275927, 0.0, 19.781585], [15.754984, 0.0, 24.405772], [16.321327, 1.542, 15.157398], [4.75147, 1.542, 19.781585], [8.230527, 1.542, 24.405772], [3.824732, 0.0, 15.374541], [7.303789, 0.0, 19.998728], [10.782846, 0.0, 24.622915], [11.349189, 1.542, 15.374541], [14.828246, 1.542, 19.998728], [18.307303, 1.542, 24.622915], [5.574445, 0.0, 17.57303], [9.053502, 0.0, 22.197217], [12.532559, 0.0, 26.821404], [13.098902, 1.542, 17.57303], [16.577959, 1.542, 22.197217], [20.057016, 1.542, 26.821404], [15.651221, 0.0, 17.790173], [19.130278, 0.0, 22.41436], [7.560421, 0.0, 27.038547], [8.126764, 1.542, 17.790173], [11.605821, 1.542, 22.41436], [15.084878, 1.542, 27.038547], [10.58605, 0.0, 17.778006], [14.065107, 0.0, 22.402193], [17.544164, 0.0, 27.02638], [18.110507, 1.542, 17.778006], [6.54065, 1.542, 22.402193], [10.019707, 1.542, 27.02638], [15.621171, 0.0, 14.179693], [4.051314, 0.0, 18.80388], [7.530371, 0.0, 23.428067], [8.096714, 1.542, 14.179693], [11.575771, 1.542, 18.80388], [15.054828, 1.542, 23.428067], [8.82692, 0.0, 18.767878], [12.305977, 0.0, 23.392065], [15.785034, 0.0, 28.016252], [16.351377, 1.542, 18.767878], [19.830434, 1.542, 23.392065], [8.260577, 1.542, 28.016252], [10.479835, 0.0, 15.909059], [13.958892, 0.0, 20.533246], [17.437949, 0.0, 25.157433], [18.004292, 1.542, 15.909059], [6.434435, 1.542, 20.533246], [9.913492, 1.542, 25.157433], [13.968256, 0.0, 17.038512], [17.447313, 0.0, 21.662699], [5.877456, 0.0, 26.286886], [6.443799, 1.542, 17.038512], [9.922856, 1.542, 21.662699], [13.401913, 1.542, 26.286886]]}, "structure_after_relaxing_A": {"symbols": ["O", "O", "O", "O", "O", "O", "O", "O", "O", "O", "O", "O", "O", "O", "O", "O", "O", "O", "O", "O", "O", "O", "O", "O", "O", "O", "O", "O", "O", "O", "O", "O", "O", "O", "O", "O", "In", "In", "In", "Al", "Al", "Al", "In", "In", "In", "Al", "Al", "Al", "Al", "Al", "Al", "Ga", "Ga", "Ga", "Ga", "Ga", "Ga", "Ga", "Ga", "Ga", "O", "O", "O", "O", "O", "O", "O", "O", "O", "O", "O", "O", "O", "O", "O", "O", "O", "O", "O", "O", "O", "O", "O", "O", "O", "O", "O", "O", "O", "O", "O", "O", "O", "O", "O", "O", "Ga", "Ga", "Ga", "Ga", "Ga", "Ga", "Ga", "Ga", "Ga", "Ga", "Ga", "Ga", "Ga", "Ga", "Ga", "Ga", "Ga", "Ga", "Ga", "Ga", "Ga", "Ga", "Ga", "Ga"], "cell": [[15.048914, 0.0, 0.0], [0.0, 3.084, 0.0], [5.872774, 0.0, 28.034253]], "positions": [[3.223371, 0.0, 1.094324], [6.637609, 0.0, 5.79339], [10.138111, 0.0, 10.505201], [11.043024, 1.542, 0.993435], [14.667699, 1.542, 5.724148], [3.077469, 1.542, 10.482929], [13.463216, -0.0, 0.983526], [1.970911, 0.0, 5.64814], [5.449131, -0.0, 10.347638], [5.891582, 1.542, 1.164422], [9.261783, 1.542, 5.895189], [12.763404, 1.542, 10.642372], [8.496026, 0.0, 1.289217], [11.802979, 0.0, 6.050116], [15.276039, 0.0, 10.72826], [0.744136, 1.542, 1.29615], [4.297107, 1.542, 5.987542], [7.787623, 1.542, 10.702397], [10.253567, -0.0, 3.426074], [13.72137, 0.0, 8.086983], [17.037542, -0.0, 12.859071], [2.635222, 1.542, 3.479479], [6.133345, 1.542, 8.206087], [9.698342, 1.542, 12.906644], [5.084665, 0.0, 3.840905], [8.569323, 0.0, 8.549967], [12.168342, 0.0, 13.21051], [12.757825, 1.542, 3.528129], [16.252889, 1.542, 8.272288], [4.57545, 1.542, 12.986618], [15.378265, -0.0, 3.615359], [3.825926, 0.0, 8.317146], [7.231093, -0.0, 12.991333], [7.419637, 1.542, 3.666794], [10.88031, 1.542, 8.429212], [14.523993, 1.542, 13.180554], [10.99363, 0.0, 28.025089], [8.533962, 0.0, 4.705789], [12.046068, 0.0, 9.429772], [18.629364, 1.542, 28.108191], [1.290157, 1.542, 4.714925], [4.764821, 1.542, 9.433153], [13.498074, -0.0, 4.711093], [17.009715, 0.0, 9.431463], [5.36069, -0.0, 14.135637], [5.715401, 1.542, 4.766599], [9.196726, 1.542, 9.492537], [12.828762, 1.542, 14.135215], [15.060503, -0.0, 1.827614], [3.555106, 0.0, 6.509606], [7.026357, 0.0, 11.18238], [7.585475, 1.542, 1.801041], [10.929121, 1.542, 6.578826], [14.450176, 1.542, 11.321789], [3.473511, -0.0, 2.956702], [6.954192, 0.0, 7.64922], [10.526275, 0.0, 12.342414], [11.08114, 1.542, 2.846854], [14.599515, 1.542, 7.574348], [2.889989, 1.542, 12.347918], [13.778422, -0.0, 15.148336], [17.341097, 0.0, 19.793752], [5.759402, -0.0, 24.427543], [6.478792, 1.542, 15.191535], [9.81664, 1.542, 19.793752], [13.318532, 1.542, 24.391364], [8.865393, 0.0, 15.092753], [12.275927, 0.0, 19.781585], [15.762759, -0.0, 24.433546], [16.21761, 1.542, 15.135368], [4.75147, 1.542, 19.781585], [8.211611, 1.542, 24.385479], [3.64781, -0.0, 15.412815], [7.303789, 0.0, 19.998728], [10.793941, -0.0, 24.649791], [11.409859, 1.542, 15.354584], [14.828246, 1.542, 19.998728], [18.298901, 1.542, 24.616065], [5.566727, 0.0, 17.539436], [9.053502, 0.0, 22.197217], [12.728056, 0.0, 26.7807], [13.108664, 1.542, 17.584369], [16.577959, 1.542, 22.197217], [19.992325, 1.542, 26.836363], [15.652039, 0.0, 17.770195], [19.130278, 0.0, 22.41436], [7.461257, -0.0, 27.101697], [8.14301, 1.542, 17.805517], [11.605821, 1.542, 22.41436], [15.21356, 1.542, 27.062347], [10.594831, 0.0, 17.761881], [14.065107, 0.0, 22.402193], [17.655119, 0.0, 27.071591], [18.093858, 1.542, 17.806191], [6.54065, 1.542, 22.402193], [9.868584, 1.542, 26.983015], [15.53079, -0.0, 14.161971], [4.051314, 0.0, 18.80388], [7.511035, -0.0, 23.422672], [8.194654, 1.542, 14.087294], [11.575771, 1.542, 18.80388], [15.071135, 1.542, 23.424351], [8.844713, 0.0, 18.769729], [12.305977, 0.0, 23.392065], [15.903142, 0.0, 28.037055], [16.341126, 1.542, 18.778192], [19.830434, 1.542, 23.392065], [8.12147, 1.542, 28.10154], [10.528178, 0.0, 15.877006], [13.958892, 0.0, 20.533246], [17.457401, -0.0, 25.206358], [17.859738, 1.542, 15.957143], [6.434435, 1.542, 20.533246], [9.883502, 1.542, 25.125607], [13.957714, 0.0, 17.013041], [17.447313, 0.0, 21.662699], [5.807849, -0.0, 26.307724], [6.474123, 1.542, 17.056427], [9.922856, 1.542, 21.662699], [13.570157, 1.542, 26.23944]]}}, "run_times": ["r²SCAN relaxation of a strained layer in the DFT code, 2 runs (20 atoms): 35 to 57 s each on 16 vCPUs (AMD EPYC, Intel Xeon).", "r²SCAN bands and permittivity of a strained layer in the DFT code, 2 runs (20 atoms): 65 to 119 s each on 16 vCPUs (AMD EPYC, Intel Xeon).", "r²SCAN, HSE06, dielectric-dependent hybrid and spin–orbit levels of a strained layer in the DFT code, 2 runs (20 atoms): 48 to 70 s each on 16 vCPUs (AMD EPYC, Intel Xeon).", "r²SCAN relaxation of the superlattice (120 atoms): 437 s on 16 vCPUs (Intel Xeon)."]}